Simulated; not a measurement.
{"formula": "MgNi2Ge", "space_group": "P6_3/mmc", "property": "optical response and colour of a metal", "method": {"name": "r²SCAN", "program": "dft", "known_error": "In our tests on 21 metals, its reflectance near 633 nm missed the measured one by 4 percentage points in the median, but by 19 to 28 in copper, TiN and AuAl₂, and in an earlier test by 38 in VN."}, "notes": ["The spectrum is that of independent particles, without local fields or spin–orbit coupling. The free electrons' damping isn't calculated, but taken as 0.1 eV. The transitions between bands are smeared by 0.1 eV, and their lifetimes, which would smooth peaks and dips, are left out.", "A reflectance is a flat surface's at normal incidence, and the colour is that of its mirror reflection in daylight. They and ε are means over polarisations. The film is free-standing and has that mean ε, and the sunlight is AM1.5G. The sphere is far smaller than the wavelength, and a value for a range is a mean over photon energy.", "The lowest plasmon is taken as the first energy at which ε₁ rises through zero with an ε₂ under 2, or under 5 if that zero is sharp. The strongest peak of energy loss can lie far higher. Over 8 eV ε₁ often grazes zero, so the plasmon can be many eV wide, and another zero could have counted. Its energy hasn't been tested against measurement."], "values": {"unscreened_plasma_energy_of_free_electrons_eV": 5.87, "least_unscreened_plasma_energy_over_polarisations_eV": 4.57, "polarisation_of_plasmon_and_onset": "across c", "lowest_plasmon_eV": 17.11, "interband_onset_eV": null, "reflectance_percent": {"450 nm": 39, "550 nm": 58, "633 nm": 60, "650 nm": 60}, "permittivity_at_633_nm": {"ε1": -6.7, "ε2": 17}, "interband_ε2": {"0.5 eV": 40, "0.75 eV": 20, "1 eV": 11, "1.25 eV": 13, "1.5 eV": 14, "2 eV": 15, "3 eV": 8.8, "5 eV": 5.5}, "plasmonic_quality_−ε1/ε2_at_633_nm": 0.4, "colour_CIELAB": {"L*": 80, "a*": -3, "b*": 17, "C*": 17}, "sunlight_absorbed_by_an_opaque_piece_percent": 39, "daylight_through_a_10_nm_film_percent": 34, "width_of_hyperbolic_range_eV": 0.0, "absorption_of_a_small_sphere_in_water_um2_per_um3": {"400 to 700 nm": 23, "700 to 1350 nm": 7.2}, "mean_interband_ε2_from_800_to_2500_nm": 17}, "structure": {"cell": {"a": 3.973, "c": 8.04}, "sites": [["Mg", "2c", "1/3", "2/3", 0.25], ["Ni", "4f", "1/3", "2/3", 0.5748], ["Ge", "2a", 0, 0, 0]], "relaxed_in": "r²SCAN", "starting_structure": "a guess, made by putting other elements into another crystal's structure, and relaxing or resizing it with learned potentials"}, "ground_state": {"method": "r²SCAN", "program": "dft", "energy_above_hull_meV_per_atom": 57, "magnetic_order": "none"}, "notes_on_the_results": {"notes": ["The free electrons' plasma energy is 5.87 eV (6.4 across c and 4.6 along c). The plasmon is given for light polarised across c, where the crystal conducts best. That polarisation's ε₁ first rises through zero at 2.68 eV, but with an ε₂ of 8.0 that is too damped to count as a plasmon. The lowest zero that is sharp, or has little loss, is the plasmon at 17.11 eV.", "Up to 8 eV, the mean ε₂ of the transitions between bands has local peaks of 18 at 1.8 eV and 12 at 3.6 eV. For light polarised across c, the ε₂ of the transitions between bands is already over 1 at 0.3 eV, the lowest energy that is looked at, so no onset is given. A clear window, in which it stays under 1 just above the plasmon, is looked for only where the plasmon lies under 5 eV.", "At 633 nm, by axis, ε is −10 + 17i across c and −0.09 + 17i along c. Depending on the polarisation, it reflects 65% across c and 51% along c, a contrast of 14 points.", "Between 0.5 and 5 eV, a small sphere of it in water absorbs with its most prominent peak at 2.58 eV, where its cross-section for each volume is 34 μm² per μm³ and ε is −2.0 + 7.3i for the polarisation that absorbs most. By 5 eV that cross-section has risen further, to 81. The sphere's plasmon needs ε₁ near −3.5 and a small ε₂.", "From 6.90 eV to 7.85 eV, ε₁ is negative for one polarisation and positive for another, and that is the widest of several such stretches. But to count as hyperbolic it has to be larger in size than ε₂ in both, and no such range is 0.05 eV wide. Within that stretch it comes nearest at 7.44 eV, where ε is −0.99 + 5.5i across c and 0.49 + 4.6i along c."]}, "run_times": {"this_property": ["r²SCAN single point with independent-particle optics (8 atoms, 726 k-points, 117 bands, k·p interpolation between the k-points): 87 s on 4 vCPUs (AMD EPYC)."]}}